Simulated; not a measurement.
{"formula": "Ni8P", "space_group": "I4/mmm", "property": "optical response and colour of a metal", "method": {"name": "r²SCAN", "program": "our DFT code", "known_error": "In our tests on 21 metals, its reflectance near 633 nm missed the measured one by 4 percentage points in the median, but by 19 to 28 in copper, TiN and AuAl₂, and in an earlier test by 38 in VN."}, "notes": ["The spectrum is that of independent particles, without local fields or spin–orbit coupling. The free electrons' damping isn't calculated, but taken as 0.1 eV. The transitions between bands are smeared by 0.1 eV, and their lifetimes, which would smooth peaks and dips, are left out.", "A reflectance is a flat surface's at normal incidence, and the colour is that of its mirror reflection in daylight. They and ε are means over polarisations. The film is free-standing and has that mean ε, and the sunlight is AM1.5G. The sphere is far smaller than the wavelength, and a value for a range is a mean over photon energy.", "These are the figures of the magnetic order that is given, and can change much with that order. The plasma energy and colour can be far off if the moments are false.", "The lowest plasmon is taken as the first energy at which ε₁ rises through zero with an ε₂ under 2, or under 5 if that zero is sharp. The strongest peak of energy loss can lie far higher. Over 8 eV ε₁ often grazes zero, so the plasmon can be many eV wide, and another zero could have counted. Its energy hasn't been tested against measurement.", "The remaining notes are on the crystal's structure and ground state.", "r²SCAN can give a metal moments that are too large, or that the real one lacks, and can choose the wrong order."], "values": {"unscreened_plasma_energy_of_free_electrons_eV": 4.7, "least_unscreened_plasma_energy_over_polarisations_eV": 4.62, "polarisation_of_plasmon_and_onset": "none, as they are those of the mean ε", "lowest_plasmon_eV": 14.77, "interband_onset_eV": null, "reflectance_percent": {"450 nm": 63, "550 nm": 67, "633 nm": 68, "650 nm": 69}, "permittivity_at_633_nm": {"ε1": -13, "ε2": 22}, "interband_ε2": {"0.5 eV": 98, "0.75 eV": 64, "1 eV": 47, "1.25 eV": 40, "1.5 eV": 35, "2 eV": 21, "3 eV": 10, "5 eV": 6.5}, "plasmonic_quality_−ε1/ε2_at_633_nm": 0.59, "colour_CIELAB": {"L*": 85, "a*": -1, "b*": 3, "C*": 3}, "sunlight_absorbed_by_an_opaque_piece_percent": 30, "daylight_through_a_10_nm_film_percent": 20, "width_of_hyperbolic_range_eV": 0.0, "absorption_of_a_small_sphere_in_water_um2_per_um3": {"400 to 700 nm": 16, "700 to 1350 nm": 3.4}, "mean_interband_ε2_from_800_to_2500_nm": 53}, "structure": {"cell": {"a": 7.321, "c": 3.498}, "sites": [["Ni", "8h", 0.3363, 0.3363, 0], ["Ni", "8i", 0.331, 0, 0], ["P", "2a", 0, 0, 0]], "relaxed_in": "r²SCAN", "starting_structure": "a calculated one from the Alexandria database"}, "ground_state": {"method": "r²SCAN", "program": "our DFT code", "energy_above_hull_meV_per_atom": 92, "magnetic_order": "ferromagnetic"}, "repeats": [{"of": "a metal's optical spectrum", "report": ["Where the record gives no value, any figure that this repeat has for it isn't a value either.", "Optical spectrum by independent particles, in VASP with r²SCAN, on the structure that r²SCAN relaxed in our DFT code, without local fields or spin–orbit coupling. It takes from our DFT code what the highest bands add to ε₁. The free electrons' damping isn't calculated, but taken as 0.1 eV. VASP smears the transitions by 0.24 eV, against 0.1 in our DFT code, so more of the lowest ones' absorption can show at 0.5 eV. VASP's usual k-meshes left some of the spectrum's values unsettled, so they are all from a denser run.", "The free electrons' plasma energy is 4.66 eV (4.5 across c and 4.9 along c). The mean ε₁ first rises through zero at 4.66 eV, but with an ε₂ of 5.7 that is too damped to count as a plasmon. The lowest zero that is sharp, or has little loss, is the plasmon at 14.91 eV.", "The transitions between bands give a mean ε₂ of 120 at 0.5 eV, 49 at 1 eV, 22 at 2 eV, 10 at 3 eV and 6.4 at 5 eV. Up to 8 eV, it has a peak of 6.7 at 5.3 eV. It is already over 1 at 0.3 eV, the lowest energy that is looked at, so no onset is given. A clear window, in which it stays under 1 just above the plasmon, is looked for only where the plasmon lies under 5 eV.", "At 633 nm (1.96 eV) the mean ε is −13 + 23i, so that −ε₁/ε₂ is 0.58, and a flat surface reflects 68%, as a mean over polarisations.", "It reflects 63% at 450 nm, 66% at 550 nm and 69% at 650 nm. In daylight that is a lightness L* of 85, with a* = 0 (red is positive and green negative) and b* = 3 (yellow is positive and blue negative), for a chroma of 3.", "An opaque piece absorbs 30% of sunlight (AM1.5G), and a free film 10 nm thick, with its ε averaged over directions, would pass 20% of daylight.", "A sphere of it in water, far smaller than the wavelength, has a cross-section for absorption, in μm² for each μm³, of 16 from 400 to 700 nm and 3.4 from 700 to 1350 nm, as means over photon energy. Between 0.5 and 5 eV its most prominent peak is at 4.23 eV, where it is 73 and ε is −1.8 + 5.4i. The sphere's plasmon needs ε₁ near −3.5 and a small ε₂.", "From 800 to 2500 nm the transitions between bands give a mean ε₂ of 56. Within that range their ε₂ is 120 at 0.5 eV, 68 at 0.75 eV, 49 at 1 eV, 40 at 1.25 eV and 34 at 1.5 eV.", "From 5.13 eV to 5.80 eV, ε₁ is negative for one polarisation and positive for another. But to count as hyperbolic it has to be larger in size than ε₂ in both, and no such range is 0.05 eV wide. Within that stretch it comes nearest at 5.35 eV, where ε is 0.34 + 6.5i across c and −0.35 + 6.9i along c.", "These values are from the mean of the spectra on several k-meshes, whose plasma energies are 4.6, 4.7 and 4.7 eV."]}], "notes_on_the_results": {"notes": ["The free electrons' plasma energy is 4.70 eV (4.6 across c and 4.8 along c). The mean ε₁ first rises through zero at 4.65 eV, but with an ε₂ of 5.6 that is too damped to count as a plasmon. The lowest zero that is sharp, or has little loss, is the plasmon at 14.77 eV.", "Up to 8 eV, the mean ε₂ of the transitions between bands has a local peak of 6.8 at 5.2 eV. It is already over 1 at 0.3 eV, the lowest energy that is looked at, so no onset is given. A clear window, in which it stays under 1 just above the plasmon, is looked for only where the plasmon lies under 5 eV.", "At 633 nm, depending on the polarisation, it reflects 69% across c and 65% along c, a contrast of 4 points.", "Between 0.5 and 5 eV, a small sphere of it in water absorbs with its most prominent peak at 4.24 eV, where its cross-section for each volume is 75 μm² per μm³ and ε is −1.8 + 5.2i. The sphere's plasmon needs ε₁ near −3.5 and a small ε₂.", "From 5.10 eV to 5.80 eV, ε₁ is negative for one polarisation and positive for another. But to count as hyperbolic it has to be larger in size than ε₂ in both, and no such range is 0.05 eV wide. Within that stretch it comes nearest at 5.64 eV, where ε is 0.38 + 6.5i across c and −0.67 + 6.5i along c."]}, "run_times": {"this_property": ["Our DFT code, r²SCAN single point with independent-particle optics (9 atoms, 1,029 k-points, 150 bands, k·p interpolation between the k-points, spin-polarised): 3.9 min on 4 vCPUs (AMD EPYC)."]}}